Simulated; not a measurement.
{"formula": "YMn4B4", "space_group": "P2/c", "property": "plasma frequency and Fermi velocity", "method": {"name": "r²SCAN", "program": "The DFT code and BoltzTraP2 26.3.1", "known_error": "In our tests on 28 metals, its plasma frequencies missed the measured ones by 13% in the median and were mostly too high, most of all in the magnets Fe and FeSn, at 1.7 and 2.6 times the measured."}, "notes": ["BoltzTraP2 interpolated the bands from 1444 irreducible k-points. The sums over the Fermi surface are at 300 K, without spin–orbit coupling. The plasma frequency is Drude's, unscreened. All electrons are taken to have one mean free path λ, which isn't calculated. Correlations that make electrons heavier are left out.", "These are the figures of the magnetic order that is given, and can change much with that order.", "The remaining notes are on the crystal's structure and ground state.", "r²SCAN can give a metal moments that are too large, or that the real one lacks, and can choose the wrong order."], "caution": "The crystal's structure or ground state is in some doubt; see the notes after the results.", "values": {"plasma_frequency_eV": 1.36, "rms_fermi_velocity_1e5_m_per_s": 1.59, "resistivity_times_mean_free_path_1e-16_ohm_m2": 46.5, "lowest_plasma_frequency_eV": 1.16, "highest_plasma_frequency_eV": 1.59, "resistivity_times_mean_free_path_along_best_axis_1e-16_ohm_m2": 34.7, "resistivity_times_mean_free_path_along_worst_axis_1e-16_ohm_m2": 56.3}, "structure": {"cell": {"a": 7.087, "b": 3.943, "c": 9.944, "beta": 134.55}, "sites": [["Y", "2e", 0, 0.2189, 0.25], ["Mn", "4g", 0.2513, 0.1333, 0.1211], ["Mn", "4g", 0.4761, 0.3683, 0.862], ["B", "4g", 0.1259, 0.3603, 0.5761], ["B", "4g", 0.4893, 0.1329, 0.0642]], "relaxed_in": "r²SCAN", "starting_structure": "a calculated one from the Alexandria database"}, "ground_state": {"method": "r²SCAN", "program": "dft", "energy_above_hull_meV_per_atom": 78, "magnetic_order": "antiferromagnetic"}, "notes_on_the_results": {"notes": ["The plasma frequency is 1.59 eV at 19° from the normal to the bc plane, 1.29 along b and 1.16 at 19° from c, with a root mean square of 1.36. On their own k-mesh, these sums have 0.31 states per eV and atom at the Fermi level.", "The resistivity times λ is 34.7 × 10⁻¹⁶ Ω m² at 20° from the normal to the bc plane, 56.0 at 20° from c and 56.3 along b, with a harmonic mean of 46.5.", "The remaining notes are on the crystal's structure and ground state.", "The crystal's relaxation began in space group P4_2/n with 18 atoms in the primitive cell, and didn't keep that symmetry.", "Learned potentials relaxed some other structures of this formula and put them higher, and DFT didn't calculate them, so one may still be lower.", "Against the structure on which the magnetic orders were first compared, the lowest one's relaxation strains the crystal by up to 1.8% and shifts atoms by up to 0.12 Å."]}, "run_times": {"this_property": ["r²SCAN single point with band energies, 7 runs (18 atoms, 450 k-points, spin-polarised): from 56 s (bands at 181 k-points) to 75 s (bands at 540 k-points) on 16 vCPUs (AMD EPYC), summing to 7.6 min.", "BoltzTraP2, band interpolation and Boltzmann transport, 3 runs (18 atoms, 14 bands): from 7 s (181 irreducible k-points) to 17 s (1,444 irreducible k-points) on 4 vCPUs (AMD EPYC), summing to 32 s.", "Together these used 2.1 vCPU-hours."]}}